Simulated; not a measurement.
{"material": "amorphous SiO₂/largely crystalline HfO₂ with an oxide layer of 75% Tb and 25% Y", "family": "dipole layers between amorphous silica and largely crystalline hafnia", "design": {"dopant": "Tb", "codopant": "Y", "share": 25}, "added_cations_1e14_per_cm2": {"Tb": 5.44, "Y": 1.81}, "method": "Learned potentials made this structure. NEP89 quenched the two films, and PET-MAD relaxed them, and then, with every mass set to 25 u, melted the middle of the stack at 5000 K, held it at 3200 K for 4.5 ps, cooled it to 1400 K in 9 ps and then to 100 K, and relaxed it. r²SCAN in our DFT code at 500 eV (PAW, Γ point, dipole correction) then relaxed it for up to 12 steps, towards 0.12 eV/Å. Atoms tagged 0 stayed where the potentials put them, and those tagged 2 moved as one body. The undoped stacks' and crystalline oxides' values were calculated beforehand in our DFT code, with the same PAW files. A threshold shift is the vacuum step of a blank, which is the same stack with a layer of HfO₂, less this stack's. The learned potential is poor for open 4f shells, so it melted Y in place of Tb, and only the DFT relaxation tells the two apart. There Tb is trivalent, with its 4f electrons held in the core, so their levels are left out of the gap.", "check_against_measurements": "This method missed its check: for six elements, differences between mean shifts were 0.32 V off, where 0.25 was allowed and predicting no change gives 0.44. That supports a large change's direction, and not its size. The other quantities are unchecked. No measured shift was compared for Tb. Measured with Y alone, in other stacks: −0.14 V for 0.1 nm of its oxide, and −0.22 V for 0.7 nm (Zheng et al., IEEE Transactions on Electron Devices, 2022).", "limits": "There is no silicon channel, gate metal or fixed charge, and the layer was put at the interface by hand. The potentials have no explicit long-range electrostatics. PET-MAD's energies favour large dipoles more than r²SCAN's do, so it probably exaggerates differences between layers. The slab's free faces can set its gap. The melt's height is fixed by an assumed volume for each oxide, which the added thickness mostly repeats.", "note": "This is one small glass. Its step scatters from glass to glass by 0.6 to 1.2 V, depending on the layer, so only the mean of many is a prediction. A state's shares are as our DFT code divides it among the atoms, and another division would give other shares.", "caution": "Some of these results are doubtful; see the notes after them.", "zero_of_the_shifts": "The blank only adds HfO₂ to HfO₂, which should shift nothing, yet its vacuum step lies 0.26 ± 0.05 V from that of the stack with no layer, for an unknown cause. So the zero of these shifts is unsure by about that much, and those from the blank were mostly more negative than the measured ones.", "threshold_shift_of_all_cells_V": {"mean": -0.45, "standard_error": 0.07, "cells": 126, "mean_from_the_stack_with_no_layer": -0.193}, "r2SCAN": {"vacuum_step_hafnia_less_silica_eV": -2.283, "slab_gap_eV": 3.701, "highest_filled_state_shares": {"O": 0.94, "Si": 0.02, "Hf": 0.0, "Y": 0.01, "Tb": 0.02}, "lowest_empty_state_shares": {"O": 0.39, "Si": 0.0, "Hf": 0.61, "Y": 0.0, "Tb": 0.0}, "threshold_shift_V": 1.181, "largest_force_left_eV_per_angstrom": 0.736, "dopants": {"Tb": {"effective_coordination_number": 5.32, "oxygen_bond_angstrom": 2.28, "share_of_its_oxygens_on_Si": 0.42, "share_of_its_oxygens_on_Hf": 0.54}, "Y": {"effective_coordination_number": 5.15, "oxygen_bond_angstrom": 2.247, "share_of_its_oxygens_on_Si": 0.27, "share_of_its_oxygens_on_Hf": 0.64}}, "Si_O_Si_bridges": 42, "oxygens_on_one_Si": 12, "O_O_bonds": 0}, "structure_from_the_learned_potentials": {"cell_angstrom": [10.5, 10.5, 29.0], "elements": "O Si O Si O O Si Si O Si O Si O O O O Si O O O O Si Si O O O Si O O O O O Si O O O O Si O O O O Si O O Si Si Si O O O Si O O Si O O O O O O Si Si O O O O O Si Si Si Si O O O O O Hf O Hf O Hf O O O O Hf O O O Hf O O O Hf Hf O O O O O Hf O O O Hf O O O O O Hf Hf Hf Hf Hf Hf O O Hf O O O O Hf Hf O Hf O O Hf O Hf O O O O Hf Hf Hf O O O O Y O Tb O O O O O O O O Tb Y O Tb Tb O Tb O Tb", "tags": "11000111100000111010100001100110101010001001010000001100100111111111110012121112111122121221121111122122122212211212212221221212222211112212121111111111111111111111", "positions_angstrom": [[3.71, 9.743, 12.69], [6.946, 9.801, 11.374], [5.775, 4.204, 5.403], [0.482, 7.724, 6.046], [7.397, 4.171, 7.413], [2.949, 3.728, 9.773], [4.306, 0.469, 11.769], [2.785, 8.411, 12.443], [7.502, 4.087, 12.048], [7.151, 4.893, 5.966], [1.87, 5.605, 8.281], [2.647, 4.184, 8.292], [4.549, 8.046, 6.304], [10.038, 4.964, 7.278], [7.23, 2.794, 9.559], [9.553, 3.919, 10.468], [5.831, 7.115, 9.708], [0.224, 9.252, 5.502], [7.392, 7.665, 9.623], [6.677, 8.81, 7.417], [3.976, 1.964, 12.369], [1.114, 0.074, 5.954], [10.056, 5.0, 5.646], [2.691, 8.866, 8.207], [0.391, 0.531, 7.322], [3.631, 8.464, 18.047], [4.658, 2.919, 13.534], [0.072, 7.45, 7.622], [1.223, 1.496, 5.173], [10.296, 6.205, 9.794], [0.33, 0.378, 12.295], [8.544, 4.627, 5.142], [3.362, 9.106, 9.7], [0.797, 4.043, 5.166], [3.569, 3.083, 14.763], [3.434, 2.932, 5.457], [6.875, 10.145, 9.754], [5.918, 7.465, 6.935], [4.088, 4.281, 7.556], [10.306, 6.548, 5.164], [1.454, 8.647, 13.362], [8.363, 1.619, 7.508], [0.286, 5.98, 8.302], [5.918, 0.454, 11.885], [2.669, 10.062, 6.008], [8.17, 3.157, 10.86], [9.507, 0.617, 8.13], [7.537, 9.067, 8.762], [5.611, 6.534, 8.227], [2.092, 7.518, 5.994], [8.942, 9.605, 8.235], [4.738, 3.371, 6.36], [6.448, 8.441, 12.051], [9.914, 0.891, 9.719], [7.131, 2.637, 7.897], [1.788, 3.089, 7.42], [1.26, 5.047, 11.706], [5.706, 2.26, 7.13], [6.842, 6.506, 5.998], [9.365, 5.887, 12.255], [4.792, 8.375, 9.749], [9.552, 0.602, 11.299], [8.461, 4.864, 13.149], [5.39, 6.042, 10.804], [4.583, 4.509, 13.072], [2.423, 8.37, 10.832], [3.466, 6.998, 12.844], [3.666, 0.131, 10.274], [0.755, 10.156, 13.721], [10.317, 5.237, 11.093], [1.808, 2.898, 5.782], [3.081, 8.616, 6.642], [5.158, 0.614, 16.594], [1.854, 8.989, 23.854], [8.704, 5.457, 20.167], [5.354, 8.987, 23.85], [5.305, 8.107, 20.038], [8.632, 4.262, 18.388], [8.845, 0.16, 20.248], [3.605, 2.59, 23.416], [0.107, 4.832, 18.269], [3.356, 1.47, 19.741], [7.457, 0.365, 17.98], [2.012, 5.409, 20.153], [3.607, 4.059, 22.025], [7.107, 4.058, 22.034], [5.295, 4.464, 18.288], [1.863, 6.546, 23.799], [8.767, 8.022, 19.409], [0.104, 4.062, 22.038], [7.104, 2.585, 23.421], [0.427, 8.103, 17.59], [1.795, 0.112, 20.221], [8.854, 6.545, 23.806], [3.65, 6.968, 19.701], [0.026, 1.309, 19.752], [9.475, 3.962, 14.047], [6.036, 2.381, 14.145], [3.019, 0.459, 18.056], [1.858, 3.738, 23.846], [7.108, 1.333, 21.835], [5.256, 9.746, 18.048], [3.613, 6.587, 21.84], [0.097, 1.336, 21.84], [9.034, 2.651, 19.6], [5.357, 5.176, 22.322], [0.102, 9.308, 22.04], [7.107, 6.586, 21.844], [1.567, 3.2, 16.73], [3.603, 9.307, 22.034], [8.852, 3.737, 23.854], [10.416, 4.292, 15.76], [2.024, 4.178, 18.464], [3.606, 7.838, 23.427], [1.783, 9.32, 18.469], [0.104, 7.841, 23.434], [8.854, 5.178, 22.33], [1.362, 5.7, 15.343], [5.356, 1.294, 23.786], [7.105, 7.838, 23.43], [3.603, 1.332, 21.834], [8.791, 3.164, 16.716], [7.107, 9.305, 22.036], [5.356, 6.543, 23.8], [8.816, 9.275, 17.841], [0.103, 2.59, 23.424], [5.316, 0.525, 19.814], [5.356, 10.421, 22.317], [0.107, 6.588, 21.848], [8.852, 8.989, 23.858], [1.853, 10.425, 22.323], [5.352, 3.735, 23.847], [7.0, 7.036, 19.726], [3.54, 5.605, 17.994], [10.124, 9.635, 14.712], [7.061, 5.674, 18.144], [1.853, 1.298, 23.791], [8.853, 10.425, 22.324], [7.312, 1.41, 19.684], [1.858, 5.178, 22.324], [6.731, 3.042, 18.632], [8.851, 1.294, 23.797], [1.895, 7.992, 19.925], [5.322, 5.51, 20.121], [2.931, 1.486, 15.994], [3.885, 3.061, 18.677], [6.698, 2.26, 16.123], [6.666, 8.33, 17.894], [0.042, 0.08, 18.17], [1.606, 2.618, 19.7], [5.178, 6.798, 15.12], [8.631, 1.864, 11.705], [5.543, 4.196, 16.374], [1.816, 0.532, 14.56], [8.545, 8.343, 16.186], [3.61, 5.35, 15.132], [7.124, 6.67, 16.076], [8.56, 9.857, 11.624], [5.77, 6.685, 12.929], [0.007, 7.607, 15.393], [7.498, 5.799, 14.048], [0.079, 6.689, 19.609], [9.252, 5.807, 16.269], [3.314, 5.087, 11.296]]}, "structure_after_r2SCAN": {"cell_angstrom": [10.5, 10.5, 29.0], "elements": "O Si O Si O O Si Si O Si O Si O O O O Si O O O O Si Si O O O Si O O O O O Si O O O O Si O O O O Si O O Si Si Si O O O Si O O Si O O O O O O Si Si O O O O O Si Si Si Si O O O O O Hf O Hf O Hf O O O O Hf O O O Hf O O O Hf Hf O O O O O Hf O O O Hf O O O O O Hf Hf Hf Hf Hf Hf O O Hf O O O O Hf Hf O Hf O O Hf O Hf O O O O Hf Hf Hf O O O O Y O Tb O O O O O O O O Tb Y O Tb Tb O Tb O Tb", "tags": "11000111100000111010100001100110101010001001010000001100100111111111110012121112111122121221121111122122122212211212212221221212222211112212121111111111111111111111", "positions_angstrom": [[3.447, 9.84, 12.585], [6.723, 9.832, 11.356], [5.775, 4.204, 5.403], [0.482, 7.724, 6.046], [7.397, 4.171, 7.413], [2.838, 3.834, 9.816], [4.064, 0.553, 11.65], [2.474, 8.577, 12.326], [7.181, 4.341, 11.935], [7.151, 4.893, 5.966], [1.87, 5.605, 8.281], [2.647, 4.184, 8.292], [4.549, 8.046, 6.304], [10.038, 4.964, 7.278], [7.133, 2.863, 9.538], [9.373, 4.034, 10.609], [5.791, 7.169, 9.695], [0.224, 9.252, 5.502], [7.373, 7.669, 9.637], [6.677, 8.81, 7.417], [3.496, 1.997, 12.055], [1.114, 0.074, 5.954], [10.056, 5.0, 5.646], [2.691, 8.866, 8.207], [0.391, 0.531, 7.322], [2.524, 8.462, 17.88], [3.875, 3.104, 13.195], [0.072, 7.45, 7.622], [1.223, 1.496, 5.173], [10.412, 6.162, 9.856], [0.027, 0.594, 12.349], [8.544, 4.627, 5.142], [3.34, 9.141, 9.641], [0.797, 4.043, 5.166], [2.567, 3.311, 14.205], [3.434, 2.932, 5.457], [6.812, 10.144, 9.724], [5.918, 7.465, 6.935], [4.088, 4.281, 7.556], [10.306, 6.548, 5.164], [1.073, 8.801, 13.071], [8.363, 1.619, 7.508], [0.286, 5.98, 8.302], [5.672, 0.505, 11.808], [2.669, 10.062, 6.008], [7.938, 3.302, 10.883], [9.507, 0.617, 8.13], [7.537, 9.067, 8.762], [5.611, 6.534, 8.227], [2.092, 7.518, 5.994], [8.942, 9.605, 8.235], [4.738, 3.371, 6.36], [6.193, 8.458, 12.0], [9.746, 0.95, 9.747], [7.131, 2.637, 7.897], [1.788, 3.089, 7.42], [1.08, 5.192, 11.956], [5.706, 2.26, 7.13], [6.842, 6.506, 5.998], [9.169, 6.033, 12.316], [4.775, 8.446, 9.667], [9.282, 0.738, 11.317], [8.067, 5.1, 13.099], [5.155, 6.134, 10.729], [3.936, 4.648, 12.603], [2.357, 8.335, 10.695], [3.039, 7.135, 12.788], [3.52, 0.166, 10.143], [0.358, 10.184, 13.677], [10.157, 5.32, 11.235], [1.808, 2.898, 5.782], [3.081, 8.616, 6.642], [4.18, 0.544, 16.416], [0.693, 9.005, 23.715], [7.529, 5.459, 19.999], [4.193, 9.002, 23.711], [4.162, 8.127, 19.889], [7.464, 4.319, 18.209], [7.722, 0.159, 20.116], [2.444, 2.605, 23.278], [-0.935, 4.711, 18.212], [2.236, 1.413, 19.605], [6.365, 0.41, 17.872], [0.866, 5.44, 20.061], [2.446, 4.075, 21.887], [5.946, 4.073, 21.896], [4.161, 4.429, 18.094], [0.702, 6.562, 23.66], [7.598, 8.016, 19.287], [-1.057, 4.077, 21.899], [5.943, 2.6, 23.282], [-0.76, 8.128, 17.445], [0.669, 0.074, 20.053], [7.693, 6.561, 23.667], [2.514, 6.972, 19.566], [-1.103, 1.318, 19.616], [8.786, 4.022, 14.053], [5.179, 2.574, 13.969], [1.984, 0.471, 17.877], [0.697, 3.753, 23.707], [5.947, 1.348, 21.696], [4.129, 9.757, 17.926], [2.452, 6.603, 21.701], [-1.064, 1.352, 21.701], [7.956, 2.65, 19.421], [4.196, 5.192, 22.184], [-1.059, 9.323, 21.902], [5.946, 6.601, 21.705], [0.663, 3.321, 16.586], [2.442, 9.323, 21.895], [7.691, 3.752, 23.715], [9.462, 4.321, 15.882], [0.982, 4.174, 18.449], [2.445, 7.854, 23.288], [0.669, 9.338, 18.239], [-1.057, 7.856, 23.295], [7.693, 5.193, 22.191], [0.2, 5.832, 15.259], [4.195, 1.309, 23.647], [5.944, 7.853, 23.292], [2.442, 1.348, 21.696], [7.788, 3.109, 16.619], [5.946, 9.32, 21.897], [4.195, 6.559, 23.661], [7.728, 9.322, 17.766], [-1.058, 2.605, 23.285], [4.202, 0.501, 19.712], [4.194, 10.437, 22.178], [-1.054, 6.604, 21.71], [7.691, 9.004, 23.719], [0.692, 10.44, 22.184], [4.191, 3.751, 23.708], [5.831, 7.015, 19.599], [2.442, 5.614, 17.967], [9.645, 9.588, 14.514], [5.805, 5.699, 17.968], [0.692, 1.313, 23.652], [7.692, 10.44, 22.185], [6.207, 1.46, 19.564], [0.696, 5.194, 22.185], [5.662, 3.155, 18.69], [7.69, 1.31, 23.658], [0.751, 8.007, 19.7], [4.189, 5.511, 20.028], [2.307, 1.828, 15.878], [2.794, 3.046, 18.653], [5.836, 2.092, 15.925], [5.551, 8.347, 17.74], [-1.087, 0.113, 18.017], [0.506, 2.581, 19.603], [4.354, 6.404, 14.939], [8.343, 1.998, 11.717], [4.362, 3.624, 16.356], [1.35, 0.459, 14.67], [7.449, 8.566, 15.99], [2.309, 5.534, 14.216], [6.116, 6.795, 16.058], [8.316, 9.983, 11.696], [5.314, 6.658, 12.862], [-1.242, 7.6, 15.179], [7.216, 6.189, 13.975], [-1.069, 6.694, 19.41], [8.066, 5.73, 16.577], [2.88, 5.68, 10.815]]}, "notes_on_the_results": {"known_limit": "Where our DFT code holds a lanthanide's 4f shell in the core, it uses pslibrary's PAW files with an added f projector. That projector was set by agreement with VASP, so a repeat in VASP isn't wholly independent. "}, "run_times": ["melt and quench of 2 cells with the learned potential PET-MAD, 64 runs (164 atoms): 2,499 to 4,549 s each on 4 vCPUs (AMD EPYC, Intel Xeon).", "r²SCAN relaxation in our DFT code, 127 runs (164 atoms): 147 to 1,082 s each on 16 vCPUs (AMD EPYC, Intel Xeon).", "HSE06 single point in our DFT code, 4 runs (164 atoms): 562 to 1,181 s each on 16 vCPUs (AMD EPYC, Intel Xeon)."]}